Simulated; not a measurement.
{"reaction": "[TaO(OH)₃(H₂O)₂] + H₂PO₂⁻ + H⁺ ⇌ [Ta(H₂PO₂)(OH)₄(H₂O)] + H₂O", "what": "Exchange of hydroxide, oxide or water for H₂PO₂⁻, and a proton, to give Ta(V) with 1 × hypophosphite, at a net charge of 0", "ligand": {"name": "hypophosphite", "as_a_neutral_molecule": "H₃PO₂", "SMILES_without_its_movable_protons,_and_with_its_donors_numbered": "[O-:1][PH2]=[O:2]"}, "about": "An equilibrium in water at 25 °C and infinite dilution, of the sort that decides what wet etches, cleans and polishes dissolve and keep in solution. A complex here has one central atom, and is given in its lowest form found, with whatever number of bound waters that has. Ions and ligands are crossed to fill series, so many of these species would really precipitate, polymerise or react further, or form too slowly to be seen, and none of that is considered.", "series": ["Exchange of hydroxide, oxide or water for H₂PO₂⁻, and a proton, to give M(V) with 1 × hypophosphite, at a net charge of 0", "Exchange of hydroxide, oxide or water for L, with a charge of −1, and a proton, to give Ta(V) with 1 × L, at a net charge of 0", "Exchange of hydroxide, oxide or water for H₂PO₂⁻, and a proton, to give Ta(V) with n × hypophosphite, at a net charge of 0", "Exchange of hydroxide, oxide or water for H₂PO₂⁻, and a proton, to give Ta(V) with 1 × hypophosphite, at a net charge of q"], "method": {"solvent": "There are two models of the water, both inside a continuum. The fuller one gives each solute 12 explicit outer waters, beyond any that are bound to its centre. The other has no outer waters. The continuum has no hydrogen bonds, and hydrates small or highly charged ions too weakly, so without outer waters a reaction that neutralises charge is often too favourable by many powers of ten.", "structures": "The learned potential OrbMol-v2, with a cheap continuum and corrections from DFT, searched the number of bound waters, the donors, the protons' places, the shape and the conformation. The lowest forms were then relaxed in B3LYP-D4 by PySCF, in C-PCM water with SMD's radii, with def2-SVP on H to F, def2-TZVP on heavier atoms (less the main groups' f functions), and diffuse functions on N, chalcogens and halogens. They were ranked by their free energy in ωB97M-V, the main method, less 8 kJ/mol for each bound water, which is our estimate of its gain from outer waters. The lowest was given outer waters, as were any close second and any likely form with one or two more bound waters, which may last only among outer ones. The lowest of those was then taken, by that method and the potential's vibrations, or by DFT's own where those were in doubt. It's used in every method. The model with no outer waters uses the form from which that cluster was begun, which needn't be its own lowest. Except under its clusters, a species is described below as it is with no outer waters.", "outer_waters": "The learned potential searched about 250 arrangements of the outer waters on that form, and B3LYP-D4 relaxed the whole of the likeliest cluster in which the solute keeps its protons and ligands. Its vibrations are from one-sided differences of DFT's forces, less the potential's estimate of their anharmonic error. A solute X has the chemical potential of X(H₂O)₁₂, less that of (H₂O)₁₂ at a twelfth of the liquid's concentration. One minimum so stands for the liquid's many arrangements. Bound waters may come off as it relaxes, which leaves more than 12 outer ones, and those further ones are subtracted at water's own chemical potential. The solute's conformation isn't searched again among the waters, so it may keep an inner hydrogen bond that they would really open. A free ligand, or an ion with only water's ligands, usually has the mean of two or three independent searches. Any CCSD(T) value with outer waters is ωB97M-V's, plus what CCSD(T) changes in the reaction without them, in which each proton is for this counted as H₃O⁺ less H₂O. There is none if a species has another form among the waters.", "free_energies": "All methods share the terms for nuclear motion: a rigid rotor with B3LYP-D4's unscaled harmonic vibrations, from differences of its forces, with Grimme's free-rotor entropy for modes under about 100 cm⁻¹. Small imaginary wavenumbers, which waters' nearly free turns often give, count as real. The terms include the spin's multiplicity and the symmetry number, which for a complex and its clusters is that of its donors on the nearest ideal polyhedron, halved if it's chiral and its ligand isn't. A linear complex has the whole molecule's, if that is larger. Other forms, conformers and orbital degeneracy aren't counted. Solutes are at 1 mol/L, and water is the pure liquid.", "stand_ins": "So it searched again, with a closed-shell element standing in for the centre, for the outer waters of [TaO(OH)₃(H₂O)₂], and for the outer waters of [Ta(H₂PO₂)(OH)₄(H₂O)]. DFT relaxed both results with the real element, and the second was taken if it was clearly lower or a new form.", "energies": "Final energies are single points by PySCF, in the def2-TZVPD basis with density fitting, in SMD's continuum of water at 25 °C, with SMD18's radii for Br and I and at least 2 Å for each metal. Elements past Kr have def2's scalar-relativistic core potentials, and there is no other relativity, no spin–orbit coupling and no counterpoise correction. The second continuum is C-PCM, with 1.2 times the van der Waals radii (1.32 Å for H, and at least 2.4 Å for metals) and no surface tensions. The values in a vacuum are on the same structures. There most ions with two or more negative charges don't bind their last electrons, which only the basis holds in. CCSD(T) is a composite estimate of its basis limit in a vacuum, with ωB97M-V's solvation energy added: Hartree–Fock in quadruple zeta, MP2's correlation extrapolated from triple and quadruple zeta (both by PySCF), and Psi4's DLPNO-CCSD(T) less its local MP2 in triple zeta, with its normal cut-offs, but for a tight one on pairs and looser ones on triples. The bases are jun-cc-pV(n+d)Z for H, B to F and Al to Cl, cc-pwCVnZ for the d block, and aug-cc-pwCVnZ less its highest diffuse shell for the heavier p block, with core potentials from Cu on. The d block's outer cores and the heavier p block's d shells are correlated, and other cores are frozen. On 14 small reactions of ours, the local approximation was 0.014 eV (0.6% of their mean size) from canonical CCSD(T) on average, and at most 0.04 eV (3%), and bound every complex a little too weakly. The local approximation can err more for a metal's oxo ions than for other species. On seven such reactions it was within 0.04 eV of canonical CCSD(T) for four, and off by 1.0, 2.2 and 2.3 powers of ten for the rest, the last being for HMnO₄'s pKa with no outer waters, which it puts at −2.0 against the canonical −4.3 (about 50% off).", "water": "With outer waters, a water molecule's chemical potential is the step from (H₂O)₁₂ to (H₂O)₁₃, by the means of about 16 searches of each. Without them, it's that of one molecule in the continuum, at 55.34 mol/L.", "protons": "With outer waters, the proton's chemical potential is calculated, as the step from (H₂O)₁₂ to H⁺(H₂O)₁₂. Without them it isn't calculated: its hydration free energy is −1112.5 kJ/mol, which Tissandier and colleagues derived from measurements (as given by Kelly, Cramer and Truhlar, J. Phys. Chem. B 111, 408).", "properties": "Charges, spins and Wiberg's bond orders are of ωB97M-V's orbitals in SMD, in intrinsic atomic orbitals that are built on the free atoms' Hartree–Fock orbitals. The frontier levels are that calculation's too, where the lowest empty one is often a diffuse state, and the dipole is about the centre of mass.", "tests": "Of 464 species that were searched again with twice the starts, 13 came out over 14 kJ/mol lower with outer waters, which is 2.5 powers of ten in a constant, and 13 as much higher. The largest fall was 25 kJ/mol. Of 925 searches of outer waters on ions that had several, 1 ended over 25 kJ/mol above their middle one, or the lower of two. Such a stray is left out, but wouldn't be noticed in a complex with a ligand, which nearly always has only one. In 189 reactions with no outer waters, ωB97M-V/def2-QZVPPD was 2.9 kJ/mol from the main method on average (4.2% of their free energies' mean size). In 189 reactions with no outer waters, ωB97M-V by Psi4 was 0.9 kJ/mol from the main method on average (1.3% of their free energies' mean size).", "runs": "The runs below include those on rival forms, whose warnings needn't apply to the forms that are used."}, "results": [{"model": "with 12 outer waters", "equation": "[TaO(OH)₃(H₂O)₂] + H₂PO₂⁻ + H⁺ ⇌ [Ta(H₂PO₂)(OH)₄(H₂O)] + H₂O", "known_error": "We found too few measured constants of this sort to check it. As a rough guide, this is the check of our binding constants. Against 553 binding constants that were measured, or follow from measured constants, ωB97M-V's values with 12 outer waters were 2.5 powers of ten off on average (50% of their mean size), with a mean error of +1.8.", "scatter": "Independent searches of one solute's outer waters scatter by about 6 kJ/mol, which here is a standard deviation of about 1.4 in the value.", "log₁₀ K of exchange": {"ωB97M-V": 6.6, "PBE0-D3(BJ)": 6.0, "r²SCAN-D4": 5.4}}, {"model": "with no outer waters", "equation": "[TaO(OH)₃(H₂O)₂] + H₂PO₂⁻ + H⁺ ⇌ [Ta(H₂PO₂)(OH)₄(H₂O)] + H₂O", "known_error": "We found too few measured constants of this sort to check it. As a rough guide, this is the check of our binding constants. Against 553 binding constants that were measured, or follow from measured constants, ωB97M-V's values with no outer waters were 9.3 powers of ten off on average (185% of their mean size), with a mean error of +9.3.", "log₁₀ K of exchange": {"ωB97M-V": 9.8, "PBE0-D3(BJ)": 12.5, "r²SCAN-D4": 11.4, "LC-ωPBE-D3(BJ)": 13.3}, "in_another_continuum": {"ωB97M-V in C-PCM": 14.4}}], "free_energy's_parts_kJ_per_mol": {"ωB97M-V energy in a vacuum": -1619.5, "ωB97M-V SMD solvation": 388.1, "the protons' cited hydration": 1112.5, "B3LYP-D4 nuclear motion, with spin and symmetry": 62.8, "total with no outer waters": -56.1, "ωB97M-V change to the model with outer waters": 18.4, "total with 12 outer waters": -37.7}, "species": [{"species": "[TaO(OH)₃(H₂O)₂]", "spin": "singlet", "coordination_number": 6, "shape": "distorted octahedral", "opposite_each_other": ["H₂O and O", "H₂O and OH", "OH and OH"], "bonds_to_the_centre": [{"donor": "O", "B3LYP-D4_lengths_Å": [1.771], "ωB97M-V_bond_orders": [1.7]}, {"donor": "OH", "B3LYP-D4_lengths_Å": [1.96, 1.98, 1.981], "ωB97M-V_bond_orders": [0.83, 0.78, 0.77]}, {"donor": "H₂O", "B3LYP-D4_lengths_Å": [2.268, 2.445], "ωB97M-V_bond_orders": [0.3, 0.19]}], "ωB97M-V_charges_e": {"Ta": 1.89, "OH, on average": -0.46, "H₂O, on average": 0.16, "O": -0.81}, "most_positive_proton": {"on": "O", "ωB97M-V_charge_e": 0.441, "B3LYP-D4_bond_length_Å": 0.971}, "ωB97M-V_levels_eV": {"highest filled": -10.552, "lowest empty": 0.612}, "ωB97M-V_dipole_D": 18.75, "ωB97M-V_SMD_solvation_energy_kJ_per_mol": -246.6, "CCSD_T1_diagnostic": 0.0189, "B3LYP-D4_zero_point_energy_kJ_per_mol": 237.2, "symmetry_number": 1, "searched": {"relaxations by the learned potential": 264, "constitutions ranked by DFT": 14, "forms that DFT began to relax": 7}, "other_forms": [{"form": "[Ta(OH)₅(H₂O)]", "spin": "singlet", "shape": "octahedral", "donors": {"OH": 5, "H₂O": 1}, "free_energy_above_it_with_no_outer_waters_kJ_per_mol": {"ωB97M-V": -6.3, "PBE0-D3(BJ)": -4.6, "r²SCAN-D4": -7.1, "LC-ωPBE-D3(BJ)": -8.1}}, {"form": "[Ta(OH)₅]", "spin": "singlet", "shape": "trigonal bipyramidal", "donors": {"OH": 5}, "free_energy_above_it_with_no_outer_waters_kJ_per_mol": {"ωB97M-V": 4.1, "PBE0-D3(BJ)": -0.4, "r²SCAN-D4": 3.8, "LC-ωPBE-D3(BJ)": -0.5}}], "forms_compared_with_outer_waters": {"about": "Each is from its own search, and as DFT left it. Their free energies are by ωB97M-V and the learned potential's vibrations, and are unsure by about 10 kJ/mol. ", "forms": [{"form": "[TaO(OH)₃(H₂O)₂]", "spin": "singlet", "shape": "octahedral", "donors": {"OH": 3, "H₂O": 2, "O": 1}, "free_energy_kJ_per_mol": 0}, {"form": "[Ta(OH)₅(H₂O)]", "spin": "singlet", "shape": "octahedral", "donors": {"OH": 5, "H₂O": 1}, "free_energy_kJ_per_mol": 1}]}, "its_clusters_with_outer_waters": [{"hydrogen_bonds_given_to_the_outer_waters": 6, "hydrogen_bonds_taken_from_them": 4, "ωB97M-V_charge_on_them_e": 0.1, "B3LYP-D4_bonds_to_the_centre_Å": {"O": [1.796], "OH": [1.96, 1.962, 2.007], "H₂O": [2.196, 2.381]}, "ωB97M-V_chemical_potential_less_that_with_no_outer_waters_kJ_per_mol": -24.8}, {"hydrogen_bonds_given_to_the_outer_waters": 7, "hydrogen_bonds_taken_from_them": 6, "ωB97M-V_charge_on_them_e": 0.1, "B3LYP-D4_bonds_to_the_centre_Å": {"O": [1.787], "OH": [1.928, 1.988, 2.009], "H₂O": [2.242, 2.423]}, "ωB97M-V_chemical_potential_less_that_with_no_outer_waters_kJ_per_mol": -14.5}]}, {"species": "H₂PO₂⁻", "spin": "singlet", "ωB97M-V_most_negative_donor's_charge_e": -1.17, "ωB97M-V_levels_eV": {"highest filled": -9.719, "lowest empty": 1.41}, "ωB97M-V_dipole_D": 4.06, "ωB97M-V_SMD_solvation_energy_kJ_per_mol": -283.7, "CCSD_T1_diagnostic": 0.017, "B3LYP-D4_zero_point_energy_kJ_per_mol": 67.7, "symmetry_number": 2, "searched": {"relaxations by the learned potential": 132, "constitutions ranked by DFT": 1, "forms that DFT began to relax": 1}, "its_clusters_with_outer_waters": [{"hydrogen_bonds_given_to_the_outer_waters": 0, "hydrogen_bonds_taken_from_them": 6, "ωB97M-V_charge_on_them_e": -0.4, "ωB97M-V_chemical_potential_less_that_with_no_outer_waters_kJ_per_mol": -8.1}, {"hydrogen_bonds_given_to_the_outer_waters": 0, "hydrogen_bonds_taken_from_them": 6, "ωB97M-V_charge_on_them_e": -0.4, "ωB97M-V_chemical_potential_less_that_with_no_outer_waters_kJ_per_mol": -12.8}, {"hydrogen_bonds_given_to_the_outer_waters": 0, "hydrogen_bonds_taken_from_them": 6, "ωB97M-V_charge_on_them_e": -0.41, "ωB97M-V_chemical_potential_less_that_with_no_outer_waters_kJ_per_mol": -16.1}]}, {"species": "[Ta(H₂PO₂)(OH)₄(H₂O)]", "spin": "singlet", "coordination_number": 6, "shape": "octahedral", "opposite_each_other": ["H₂O and OH", "O of H₂PO₂ and OH", "OH and OH"], "bonds_to_the_centre": [{"donor": "O of H₂PO₂", "B3LYP-D4_lengths_Å": [2.087], "ωB97M-V_bond_orders": [0.53]}, {"donor": "OH", "B3LYP-D4_lengths_Å": [1.921, 1.921, 1.948, 1.952], "ωB97M-V_bond_orders": [0.94, 0.95, 0.87, 0.86]}, {"donor": "H₂O", "B3LYP-D4_lengths_Å": [2.292], "ωB97M-V_bond_orders": [0.29]}], "ωB97M-V_charges_e": {"Ta": 1.99, "H₂PO₂": -0.55, "OH, on average": -0.39, "H₂O": 0.1}, "most_positive_proton": {"on": "O", "ωB97M-V_charge_e": 0.431, "B3LYP-D4_bond_length_Å": 0.971}, "ωB97M-V_levels_eV": {"highest filled": -10.602, "lowest empty": 0.762}, "ωB97M-V_dipole_D": 3.21, "ωB97M-V_SMD_solvation_energy_kJ_per_mol": -111.4, "CCSD_T1_diagnostic": 0.0176, "B3LYP-D4_zero_point_energy_kJ_per_mol": 272.7, "symmetry_number": 1, "searched": {"relaxations by the learned potential": 176, "constitutions ranked by DFT": 28, "forms that DFT began to relax": 9}, "other_forms": [{"form": "[TaO(H₂PO₂)(OH)₂(H₂O)]", "spin": "singlet", "shape": "square pyramidal", "donors": {"O of H₂PO₂": 1, "OH": 2, "H₂O": 1, "O": 1}, "free_energy_above_it_with_no_outer_waters_kJ_per_mol": {"ωB97M-V": 26.8, "PBE0-D3(BJ)": 19.9, "r²SCAN-D4": 27.8, "LC-ωPBE-D3(BJ)": 25.8}}], "B3LYP-D4_harmonic_wavenumbers_cm⁻¹": "47 48 86 120 140 161 174 190 202 213 233 255 276 297 304 319 320 335 377 436 458 498 525 549 602 628 642 665 696 798 896 932 1004 1096 1119 1172 1606 2463 2468 3185 3783 3794 3818 3827 3834", "B3LYP-D4_atoms_Å": "Ta 0.000 0.000 0.000; O -0.456 1.824 -0.905; P -1.414 3.032 -0.807; O -2.547 2.849 0.169; H -1.881 3.274 -2.110; H -0.628 4.151 -0.481; O 0.652 1.127 1.450; O -2.029 0.364 1.002; O 1.693 -0.293 -0.860; O -1.048 -0.733 -1.475; O -0.040 -1.608 1.050; H 0.601 2.089 1.538; H -0.667 -1.873 1.739; H -2.719 -0.255 0.712; H 2.530 0.018 -0.482; H -2.374 1.279 0.798; H -1.574 -0.225 -2.109", "its_clusters_with_outer_waters": [{"hydrogen_bonds_given_to_the_outer_waters": 5, "hydrogen_bonds_taken_from_them": 6, "ωB97M-V_charge_on_them_e": 0.08, "B3LYP-D4_bonds_to_the_centre_Å": {"O of H₂PO₂": [2.12], "OH": [1.897, 1.924, 1.939, 1.956], "H₂O": [2.313]}, "ωB97M-V_chemical_potential_less_that_with_no_outer_waters_kJ_per_mol": -15.6}], "the_first_cluster's_B3LYP-D4_atoms_Å": "Ta 0.000 0.000 0.000; O -0.059 1.684 -1.285; P -0.819 2.987 -1.561; O -2.250 3.004 -1.054; H -0.786 3.198 -2.948; H -0.093 4.046 -0.994; O 0.565 1.306 1.316; O -2.109 0.768 0.560; O 1.710 -0.618 -0.540; O -0.990 -0.869 -1.446; O -0.399 -1.357 1.304; H 0.317 2.253 1.492; H -0.783 -1.250 2.213; H -2.809 0.072 0.433; H 1.861 -1.436 -1.100; H -2.371 1.545 0.012; H -1.813 -0.579 -1.912; O 0.262 -4.733 -1.196; H 0.605 -5.268 -0.464; H -0.526 -4.270 -0.825; O -1.863 -3.184 -0.249; H -1.412 -2.854 0.555; H -1.604 -2.471 -0.882; O -0.068 3.827 2.030; H -0.137 3.594 2.983; H -0.998 4.026 1.771; O -3.892 -1.219 0.140; H -4.647 -1.387 0.724; H -3.367 -2.049 0.117; O -0.446 2.706 4.531; H -0.399 3.022 5.445; H 0.158 1.921 4.469; O 1.017 0.489 3.930; H 0.303 -0.169 4.052; H 0.950 0.718 2.972; O -3.449 -0.384 -2.525; H -3.833 -0.653 -1.666; H -3.745 0.549 -2.652; O -4.184 2.268 -2.821; H -5.057 2.455 -2.443; H -3.536 2.610 -2.158; O -2.742 4.223 1.349; H -3.149 3.545 1.911; H -2.653 3.796 0.465; O 2.030 -2.800 -2.013; H 1.423 -3.518 -1.697; H 2.922 -3.176 -1.958; O -2.616 1.390 3.289; H -1.916 1.941 3.701; H -2.376 1.314 2.341; O -1.392 -0.993 3.785; H -1.933 -1.677 4.208; H -1.963 -0.186 3.704"}], "run_times": ["a search by a learned potential (OrbMol-v2, with a cheap continuum), with single points by B3LYP-D4 in C-PCM water in PySCF, 3 runs (3 to 14 atoms): 18 to 81 s each on 8 vCPUs (AMD EPYC, Intel Xeon).", "relaxation of the likeliest forms by B3LYP-D4 in C-PCM water, in PySCF, 2 runs (14 to 17 atoms): 387 to 587 s each on 8 vCPUs (AMD EPYC).", "a search by a learned potential (OrbMol-v2, with a cheap continuum), with single points and forces by B3LYP-D4 in C-PCM water in PySCF, 2 runs (20 to 23 atoms): 181 to 592 s each on 8 vCPUs (AMD EPYC).", "relaxation of the likeliest forms by B3LYP-D4 in C-PCM water, in PySCF, 3 runs (3 to 11 atoms): 17 to 43 s each on 4 vCPUs (AMD EPYC, Intel Xeon).", "vibrations by B3LYP-D4 in C-PCM water, in PySCF, 3 runs (3 to 11 atoms): 5 to 230 s each on 4 vCPUs (AMD EPYC, Intel Xeon).", "def2-TZVPD single points in PySCF, in four functionals in SMD water, and in ωB97M-V also in C-PCM and a vacuum, 11 runs (3 to 17 atoms): 11 to 420 s each on 4 vCPUs (AMD EPYC).", "vibrations by B3LYP-D4 in C-PCM water, in PySCF, 4 runs (14 to 17 atoms): 143 to 431 s each on 16 vCPUs (AMD EPYC, Intel Xeon).", "a search for forms with more bound waters by a learned potential (OrbMol-v2, with a cheap continuum), with single points by B3LYP-D4 in C-PCM water in PySCF, 2 runs (17 to 20 atoms): 41 to 52 s each on 8 vCPUs (AMD EPYC).", "a search of outer waters by a learned potential (OrbMol-v2, with a cheap continuum), 8 runs (41 to 53 atoms): 505 to 1,273 s each on 32 vCPUs (AMD EPYC, Intel Xeon).", "relaxation with outer waters by B3LYP-D4 in C-PCM water, in PySCF, 13 runs (41 to 53 atoms): 329 to 903 s each on 16 vCPUs (AMD EPYC, Intel Xeon).", "a search of outer waters by a learned potential (OrbMol-v2, with a cheap continuum), with a closed-shell stand-in for the centre, 5 runs (50 to 53 atoms): 758 to 1,548 s each on 32 vCPUs (AMD EPYC, Intel Xeon).", "def2-TZVPD single points in PySCF, in three functionals in SMD water, 5 runs (50 to 53 atoms): 920 to 1,194 s each on 16 vCPUs (AMD EPYC).", "vibrations with outer waters by B3LYP-D4 in C-PCM water, in PySCF, 9 runs (41 to 53 atoms): 1,113 to 2,417 s each on 32 vCPUs (AMD EPYC, Intel Xeon).", "def2-TZVPD single points in PySCF, in three functionals in SMD water, 3 runs (41 atoms): 666 to 893 s each on 8 vCPUs (AMD EPYC, Intel Xeon)."]}